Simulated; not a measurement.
{"formula": "La4RuPd", "space_group": "C2/c", "property": "Mössbauer parameters", "of": {"nucleus": "99Ru"}, "method": {"name": "r²SCAN", "program": "dft", "known_error": "In our tests its isomer shifts missed 11 measured ones by 0.06 mm/s on average, of a range of 1.9."}, "notes": ["The parameters are for atoms at rest. Velocities are for the γ ray of 89.4 keV. The coupling is eQVzz, for the excited level's tabulated quadrupole moment Q of +231 mb (Stone, IAEA, INDC(NDS)-0833, 2021).", "The isomer shift is against Ru metal, from the density at the nucleus by a straight line that is fitted to the measured shifts of 11 sites. Four of those are complex ions, which we calculated in salts of our own choice. We haven't compared this nucleus's calculated couplings with measured ones."], "values": {"sites": {"Ru": {"isomer_shift_mm_per_s": 0.34, "quadrupole_coupling_mm_per_s": 0.16, "Vzz_1e21_V_per_m2": 2.1, "asymmetry": 0.54, "Vzz_axis": "at 48° to its shortest bond (to La)"}}}, "structure": {"cell": {"a": 8.825, "b": 15.315, "c": 7.064, "beta": 127.29}, "sites": [["La", "8f", 0.2004, 0.2034, 0.2017], ["La", "8f", 0.2499, 0.0486, 0.7387], ["Ru", "4e", 0, 0.0904, 0.25], ["Pd", "4e", 0, 0.597, 0.25]], "relaxed_in": "r²SCAN", "starting_structure": "a calculated one from the Alexandria database"}, "ground_state": {"method": "r²SCAN", "program": "dft", "energy_above_hull_meV_per_atom": 56, "magnetic_order": "none"}, "notes_on_the_results": {"notes": ["By Löwdin's projections, Ru's d orbitals hold 7.53 electrons, and dxy + dx²−y² − (dxz + dyz)/2 − dz² is 0.00, with z along the axis of Vzz. These counts move charge from anions to cations, so they compare only between sites with like neighbours, and to about 0.03 electron. A positive imbalance makes Vzz more positive, but uneven p orbitals, which aren't counted, often outweigh it."]}, "run_times": {"this_property": ["r²SCAN single point with electric field gradients, 2 runs (12 atoms): 28 s (245 k-points) and 42 s (504 k-points) on 16 vCPUs (Intel Xeon).", "r²SCAN single point (12 atoms, 245 k-points): 35 s on 16 vCPUs (Intel Xeon).", "Together these used 28 vCPU-minutes."]}}